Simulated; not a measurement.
{"formula": "LiNbO2", "space_group": "P6_3/mmc", "property": "Seebeck coefficient against doping and temperature", "of": {"carriers": "electrons"}, "method": {"name": "Boltzmann equation at a constant relaxation time, on r²SCAN's bands with spin–orbit coupling", "program": "The DFT code and BoltzTraP2 26.3.1", "known_error": "In our only tests with gaps over 1 eV in r²SCAN, on three oxides and TiCoSb, whose gaps reach 2.2 eV, it fell short of all 14 measured coefficients, typically by a third. Our checks add no k-points between the lines that a note describes, so a value can occasionally be off by several times what they show, above all where many bands cross near an edge, as in a supercell."}, "notes": ["Each mass is that of one parabolic band with as many electrons and the same conductivity or Seebeck coefficient.", "The values without an axis are for grains of all orientations side by side.", "While one sign of carrier conducts, the coefficient depends on how the relaxation time changes with energy, and not on its length. The second set of values has scattering in proportion to the density of states, which in doped crystals missed measurements by more, nearly always falling short, and sometimes had the wrong sign.", "Doping only moves the Fermi level in the static crystal's bands, which is crude at 10²¹ per cm³. Phonon drag and polarons are left out, and whether the crystal can be so doped or so heated isn't calculated.", "The remaining notes are on the crystal's structure and ground state.", "The gap in r²SCAN is typically 20 to 30% too narrow, by our tests."], "caution": "Some of these results are doubtful; see the notes after them.", "values": {"net_doping_per_cm3": [1e+18, 1e+19, 1e+20, 1e+21], "seebeck_coefficient_microvolt_per_K": {"300 K": [-652, -456, -272, -146], "600 K": [-792, -594, -398, -215], "900 K": [-847, -649, -451, -257]}, "seebeck_coefficient_with_scattering_by_density_of_states_microvolt_per_K": {"300 K": [-550, -353, -166, -82], "600 K": [-698, -500, -308, -159], "900 K": [-782, -585, -390, -213]}, "seebeck_coefficient_by_axis_microvolt_per_K": {"a": {"300 K": [-652, -455, -271, -144], "600 K": [-792, -594, -398, -216], "900 K": [-848, -650, -452, -259]}, "c": {"300 K": [-659, -463, -284, -167], "600 K": [-795, -597, -401, -210], "900 K": [-833, -635, -437, -239]}}, "conductivity_over_relaxation_time_1e18_per_ohm_m_s": {"300 K": [0.011, 0.11, 1.0, 8.8], "600 K": [0.0096, 0.096, 0.96, 9.4], "900 K": [0.0097, 0.097, 0.97, 9.7]}, "conductivity_over_relaxation_time_by_axis_1e18_per_ohm_m_s": {"a": {"300 K": [0.015, 0.15, 1.4, 12], "600 K": [0.013, 0.13, 1.3, 13], "900 K": [0.013, 0.13, 1.3, 13]}, "c": {"300 K": [0.0023, 0.022, 0.21, 2.0], "600 K": [0.0021, 0.021, 0.21, 2.2], "900 K": [0.0021, 0.021, 0.21, 2.1]}}, "undoped_seebeck_coefficient_microvolt_per_K": {"900 K": 550}, "undoped_seebeck_coefficient_with_scattering_by_density_of_states_microvolt_per_K": {"900 K": 981}, "undoped_seebeck_coefficient_by_axis_microvolt_per_K": {"a": {"900 K": 535}, "c": {"900 K": null}}, "undoped_conductivity_over_relaxation_time_1e18_per_ohm_m_s": {"900 K": 0.00015}, "undoped_conductivity_over_relaxation_time_by_axis_1e18_per_ohm_m_s": {"a": {"900 K": 0.0002}, "c": {"900 K": null}}, "undoped_carriers_of_each_sign_per_cm3": {"900 K": 3500000000000000.0}, "fermi_level_above_the_conduction_band_bottom_eV": {"300 K": [-0.12, -0.06, 0.0, 0.09], "600 K": [-0.32, -0.21, -0.08, 0.05], "900 K": [-0.54, -0.37, -0.19, 0.01]}, "conductivity_mass_in_electron_masses": {"300 K": [2.6, 2.6, 2.7, 3.2], "600 K": [2.9, 2.9, 2.9, 3.0], "900 K": [2.9, 2.9, 2.9, 2.9]}, "seebeck_mass_in_electron_masses": {"300 K": [3.4, 3.5, 3.8, 5.9], "600 K": [5.1, 5.1, 5.1, 5.5], "900 K": [5.2, 5.2, 5.2, 5.2]}, "highest_power_factor_over_relaxation_time_1e10_W_per_m_K2_s": {"300 K": 19, "600 K": 44, "900 K": 64}, "doping_at_that_power_factor_per_cm3": {"300 K": 1e+21, "600 K": 1e+21, "900 K": 1e+21}, "seebeck_coefficient_at_that_power_factor_microvolt_per_K": {"300 K": -146, "600 K": -215, "900 K": -257}, "gap_of_these_bands_eV": 1.79}, "structure": {"cell": {"a": 2.903, "c": 10.436}, "sites": [["Li", "2a", 0, 0, 0], ["Nb", "2c", "1/3", "2/3", 0.25], ["O", "4f", "1/3", "2/3", 0.6232]], "relaxed_in": "r²SCAN", "starting_structure": "a measured one from the Crystallography Open Database"}, "ground_state": {"method": "r²SCAN", "program": "dft", "energy_above_hull_meV_per_atom": 0, "magnetic_order": "none"}, "notes_on_the_results": {"notes": ["The bands have a gap of 1.79 eV, against a gap of 1.84 eV without spin–orbit coupling.", "Within 0.3 eV of their bottom, the conduction bands have minima at Γ (one valley), at A (one valley, 0.04 eV higher), at Γ (one valley, 0.11 eV higher) and at A (one valley, 0.16 eV higher). Valleys with a barrier of under 15 meV between them count as one. Where two bands cross, the interpolation can make the crossing look like a valley.", "The sums count the calculated bands' states within 1.2 eV of the band edges, with BoltzTraP2's limit on the Fermi function's argument (fd._FD_XMAX) set to 60. For the second set, our script finds the mean squared velocity at each energy in bins of 0.005 meV, on up to eight randomly shifted k-meshes.", "BoltzTraP2 interpolated the bands from 150 k-points that symmetry leaves distinct, and misses further points near the edges by about 2 meV. The crystal's lattice planes lie up to 10.4 Å apart, so each k-point near a band edge was put on a line of 16 across the zone, at right angles to those planes. As a check, the sums were repeated with lines of half as many, and with a Fourier series that is smoother from one line to the next, each time with other random shifts. That changes the given tables of Seebeck coefficients and conductivities by 5% or less, with a coefficient's size taken as at least 86 μV/K and at most 500. Any that it changes by over 5%, or doesn't give, is null, as is an axis's coefficient wherever its conductivity is. So is any mass or power factor that rests on one, or itself changes by over 10%, or whose best doping isn't settled.", "The undoped values hang on the gap, and the coefficient above all on the assumption that electrons and holes have the same relaxation time. At 900 K they hold only for a perfect crystal, since a real one's defects can outnumber so few carriers. At 300 and 600 K so few carriers cross the gap that they aren't given.", "The highest power factor is sought among the dopings of 10¹⁷ to 10²¹ per cm³ that give the coefficient the carriers' own sign, and leave the Fermi level within 0.5 eV of the gap. At 300, 600 and 900 K it is still rising at one of those limits."]}, "run_times": {"this_property": ["r²SCAN+SOC single point with band energies (8 atoms, 192 k-points, bands at 63 k-points): 12 s on 16 vCPUs (AMD EPYC).", "r²SCAN+SOC single point with band energies, 2 runs (8 atoms, 192 k-points): 14 s (bands at 31 k-points) and 66 s (bands at 86 k-points) on 4 vCPUs.", "BoltzTraP2, band interpolation and Boltzmann transport, 3 runs (8 atoms, 6 bands): from 22 s (94 irreducible k-points) to 27 s (150 irreducible k-points) on 4 vCPUs (AMD EPYC), summing to 75 s.", "BoltzTraP2, band interpolation and search for valleys (8 atoms, 6 bands, 70 irreducible k-points): 4 s on 4 vCPUs (Intel Xeon).", "Together these used 14 vCPU-minutes."]}}